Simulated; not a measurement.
{"material": "amorphous Si₇₅B₂₅ oxide", "nominal_atomic_percent": {"B": 8.7, "O": 65.22, "Si": 26.09}, "how_its_cells_were_made": "The learned potential PET-MAD-S 1.6 cooled 6 melts of about 100 atoms (starting temperature 4200 to 4500 K) at 120 K/ps, with its pressure corrected to DFT's, to 45% of their starting temperature, and then to 300 K in a few ps. VASP, in r²SCAN+rVV10 without spin, then relaxed each glass's atoms and volume at 0 K. Springs kept the hot anions from pairing. So fast a quench leaves more disorder than a real glass has, and the composition may really crystallise or unmix.", "cell": "Number 6 of 6. One cell's values scatter about the glass's.", "atoms_in_the_cell": {"B": 8, "O": 64, "Si": 26}, "structure": {"method": "A learned potential's quench, last relaxed in r²SCAN+rVV10 by our DFT code.", "cubic_cell_side_angstrom": 11.371, "positions_angstrom": {"B": [[10.66, 3.98, 5.72], [5.28, 1.25, 1.72], [3.6, 3.8, 6.68], [9.86, 10.7, 9.15], [0.11, 9.07, 2.07], [6.69, 9.4, 5.51], [1.61, 0.93, 3.25], [4.05, 1.47, 6.02]], "O": [[7.73, 2.55, 10.4], [10.55, 9.86, 9.98], [9.72, 7.55, 4.08], [7.14, 6.37, 7.22], [0.42, 0.47, 11.11], [5.14, 0.81, 5.56], [4.69, 6.1, 1.28], [0.6, 7.58, 5.31], [0.01, 3.78, 6.88], [10.19, 10.74, 5.36], [7.35, 8.22, 5.31], [3.37, 4.0, 1.63], [9.93, 10.42, 7.82], [3.47, 9.71, 7.53], [5.81, 3.85, 0.48], [9.49, 7.02, 6.47], [5.69, 0.98, 3.0], [11.22, 1.18, 7.06], [0.68, 0.69, 4.2], [9.22, 0.45, 9.65], [9.49, 10.63, 0.83], [3.97, 1.52, 1.39], [4.87, 5.68, 3.99], [3.45, 3.56, 8.02], [5.18, 2.56, 9.74], [5.57, 4.94, 8.6], [7.71, 9.24, 10.78], [7.94, 5.64, 4.78], [6.88, 5.38, 2.43], [1.09, 10.33, 6.7], [3.45, 5.06, 6.19], [5.89, 7.82, 2.8], [9.63, 1.02, 3.38], [0.56, 9.58, 0.89], [7.56, 1.58, 4.82], [3.96, 2.82, 5.81], [10.94, 9.94, 3.01], [6.78, 10.42, 4.58], [3.76, 4.69, 10.47], [0.75, 2.4, 9.17], [4.83, 7.43, 7.79], [10.75, 5.19, 5.07], [5.93, 9.59, 6.62], [8.42, 3.44, 3.21], [11.29, 7.71, 2.11], [1.85, 2.2, 2.84], [6.99, 10.02, 1.8], [4.39, 9.86, 2.55], [6.48, 7.13, 9.76], [10.3, 2.51, 11.01], [9.6, 2.75, 8.51], [6.18, 1.28, 0.67], [9.42, 5.71, 2.4], [5.33, 8.68, 0.33], [1.7, 2.6, 0.25], [8.79, 8.17, 1.59], [3.32, 7.52, 5.28], [3.02, 0.81, 6.63], [2.19, 5.96, 3.9], [9.88, 2.94, 5.27], [5.55, 9.52, 9.2], [3.16, 10.25, 4.95], [2.28, 11.25, 2.68], [2.06, 8.67, 3.25]], "Si": [[2.67, 10.6, 6.46], [9.16, 2.06, 9.91], [10.93, 10.51, 0.04], [6.01, 6.46, 8.35], [1.92, 7.51, 4.39], [6.23, 2.53, 11.0], [4.4, 4.67, 0.59], [11.1, 2.54, 7.9], [7.95, 6.84, 5.92], [2.71, 2.54, 1.51], [0.47, 2.04, 10.74], [8.89, 2.24, 4.17], [10.55, 6.8, 5.27], [10.66, 11.25, 3.92], [9.78, 7.28, 2.5], [4.46, 3.93, 9.21], [5.57, 6.25, 2.64], [6.26, 8.64, 10.36], [3.55, 5.93, 4.86], [5.64, 9.11, 1.87], [4.92, 9.06, 7.76], [6.31, 0.61, 4.46], [8.2, 5.04, 3.27], [3.01, 10.0, 3.37], [10.98, 11.0, 6.75], [8.27, 9.56, 0.91]]}}, "density": {"method": "The volume that VASP's r²SCAN+rVV10 gave after the learned potential's quench.", "known_error": "It was 4% from the measured density (root mean square) in 45 oxide glasses and dense films.", "caution": "Some of these results are doubtful; see the notes after them.", "g_per_cm3": 2.08, "notes_on_the_results": {"caution": ["In this cell, 9.6% of the volume lies over 2.2 Å from any atom, where another cell of this glass has 4%. Such holes can put the density, the conductivity and the dielectric constants far under a dense film's."]}}, "thermal_conductivity": {"method": "Calculated by the harmonic theory of Allen and Feldman, in r²SCAN+rVV10 without spin, by our plane-wave PAW DFT code. That relaxed the cell's atoms again at its volume, to 0.003 eV/Å, and found its force constants by perturbation theory, at 500 eV and Γ. They were interpolated to 4×4×4 wavevectors, with the long-ranged forces of the Born charges. A mode's diffusivity sums its couplings to the others by the heat flux, and we gave that sum's delta function a Gaussian's standard deviation of 1.7 meV, which is four spacings of the lower half of the modes. The modes have Bose–Einstein statistics, and the structure is frozen at every temperature. Anharmonicity, the long free paths of sound waves, any electrons' heat and a film's interfaces are left out.", "known_error": "It usually reads low, and it failed its check on films. For about 55 bulk oxide glasses at room temperature, it gave a median 0.8 of the measured value, and 0.65 to 1.1 for eight in ten. About a quarter of those were measured as diffusivities, which we multiplied by our own heat capacities. For 19 oxide and nitride films the median was 0.8 too, but that range was 0.5 to 1.6, and it predicted the changes between one laboratory's films no better than assuming none. In–Zn and In–Ga–Zn oxides read 0.45 to 0.75, and no oxide of Hf or Zr could be checked. Other temperatures are nearly unchecked, and the cold values can be much lower still, as Si₃N₄'s was at 100 K.", "at_300_k_w_per_m_k": 0.808, "along_x_y_and_z_at_300_k_w_per_m_k": [0.799, 0.724, 0.9], "by_temperature_w_per_m_k": {"100 K": 0.406, "150 K": 0.557, "200 K": 0.665, "250 K": 0.745, "300 K": 0.808, "400 K": 0.896, "500 K": 0.953, "600 K": 0.991}}, "dielectric_response": {"method": "Perturbation theory in r²SCAN+rVV10 by our DFT code, on a shifted 2×2×2 mesh, with the ions' part from the harmonic modes at Γ. One soft mode can dominate that part in a cell.", "known_error": "These weren't themselves checked against measurements. In 356 oxide cells both constants were a median 2% above those of a method in VASP, whose static constant erred by about 25% against measured oxides. That one was 1.6 to 1.8 times too high for five of nine films with much La or Zr, and only 0.4 to 0.6 of the four highest measured constants, those of Nb₂O₅, SrTa₂O₆, LaLuO₃ and a bismuth borate.", "electronic_dielectric_constant": 2.09, "static_dielectric_constant": 3.56, "mean_born_charges_e": {"B": 2.24, "O": -1.56, "Si": 3.16}}, "run_times": ["r²SCAN+rVV10 relaxation, perturbation theory with a field and Allen–Feldman sums in our DFT code (98 atoms): 584 s on 16 vCPUs (AMD EPYC)."]}